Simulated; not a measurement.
{"material": "amorphous SiO₂/largely crystalline HfO₂ with an oxide layer of 75% Mo and 25% Ge", "family": "dipole layers between amorphous silica and largely crystalline hafnia", "design": {"dopant": "Ge", "codopant": "Mo", "share": 75}, "added_cations_1e14_per_cm2": {"Ge": 1.81, "Mo": 5.44}, "method": "Learned potentials made this structure. NEP89 quenched the two films, and PET-MAD relaxed them, and then, with every mass set to 25 u, melted the middle of the stack at 5000 K, held it at 3200 K for 4.5 ps, cooled it to 1400 K in 9 ps and then to 100 K, and relaxed it. r²SCAN at 500 eV (PAW, Γ point, dipole correction) then relaxed it for up to 12 steps, towards 0.12 eV/Å. Atoms tagged 0 stayed where the potentials put them, and those tagged 2 moved as one body. The undoped stacks' and crystalline oxides' values were calculated beforehand in the DFT code, with the same PAW files. A threshold shift is the vacuum step of a blank, which is the same stack with a layer of HfO₂, less this stack's.", "check_against_measurements": "This method missed its check: for six elements, differences between mean shifts were 0.32 V off, where 0.25 was allowed and predicting no change gives 0.44. That supports a large change's direction, and not its size. The other quantities are unchecked. No measured shift was compared for Ge. No measured shift was compared for Mo.", "limits": "There is no silicon channel, gate metal or fixed charge, and the layer was put at the interface by hand. The potentials have no explicit long-range electrostatics. PET-MAD's energies favour large dipoles more than r²SCAN's do, so it probably exaggerates differences between layers. The slab's free faces can set its gap. The melt's height is fixed by an assumed volume for each oxide, which the added thickness mostly repeats.", "note": "This is one small glass. Its step scatters from glass to glass by 0.6 to 1.2 V, depending on the layer, so only the mean of many is a prediction. A state's shares are as the DFT code divides it among the atoms, and another division would give other shares.", "zero_of_the_shifts": "The blank only adds HfO₂ to HfO₂, which should shift nothing, yet its vacuum step lies 0.26 ± 0.05 V from that of the stack with no layer, for an unknown cause. So the zero of these shifts is unsure by about that much, and those from the blank were mostly more negative than the measured ones. This layer's mean shift is negative from the blank and positive from the stack with no layer, so the calculation doesn't show which way it moves a threshold.", "threshold_shift_of_all_cells_V": {"mean": -0.179, "standard_error": 0.084, "cells": 123, "mean_from_the_stack_with_no_layer": 0.086}, "r2SCAN": {"vacuum_step_hafnia_less_silica_eV": -0.157, "slab_gap_eV": 1.895, "highest_filled_state_shares": {"O": 0.96, "Si": 0.0, "Hf": 0.04, "Mo": 0.0, "Ge": 0.0}, "lowest_empty_state_shares": {"O": 0.38, "Si": 0.0, "Hf": 0.02, "Mo": 0.59, "Ge": 0.01}, "threshold_shift_V": -0.85, "largest_force_left_eV_per_angstrom": 0.039, "dopants": {"Ge": {"effective_coordination_number": 3.96, "oxygen_bond_angstrom": 1.746, "share_of_its_oxygens_on_Si": 0.12, "share_of_its_oxygens_on_Hf": 0.38}, "Mo": {"effective_coordination_number": 4.25, "oxygen_bond_angstrom": 1.81, "share_of_its_oxygens_on_Si": 0.04, "share_of_its_oxygens_on_Hf": 0.69}}, "Si_O_Si_bridges": 47, "oxygens_on_one_Si": 2, "O_O_bonds": 0}, "structure_from_the_learned_potentials": {"cell_angstrom": [10.5, 10.5, 31.0], "elements": "O Si O Si O O O O O O Si O Si O O O O Si O Si O O O Si O O Si O O O O Si Si Si O O Si O Si O O O O O O O Si Si Si O Si O Si Si O Si O O O O Si O Si Si O O O O O O Si O O Hf O O Hf Hf Hf Hf O Hf O O Hf O Hf Hf Hf Hf O Hf O O O Hf O O Hf Hf O O O O O O O O O O O Hf Hf O O O O O Hf O Hf Hf O Hf Hf O O O Hf O O O O O O O Hf O O O O O O O O O O Mo O O O O Mo O O O O O O O Mo O O O Mo Mo Mo Ge O O O Ge O O", "tags": "011100111010010010100100011001100000111000110001110100000111101111111011211212222112122221111221122112222122121211212221211211122221121111121211111111111111111111111111111111", "positions_angstrom": [[3.092, 1.121, 7.865], [0.334, 8.604, 11.824], [5.428, 5.865, 9.929], [5.886, 8.968, 11.105], [2.183, 6.984, 6.073], [3.866, 6.94, 8.114], [1.732, 2.198, 9.893], [10.304, 8.139, 10.35], [2.913, 0.809, 11.795], [9.058, 6.115, 8.783], [2.858, 9.859, 11.022], [5.565, 9.463, 7.706], [1.804, 0.98, 8.83], [0.012, 7.507, 12.976], [3.583, 2.873, 6.051], [0.832, 9.074, 6.712], [9.445, 1.208, 10.192], [8.568, 6.41, 7.272], [2.03, 10.103, 9.653], [7.041, 9.083, 8.268], [3.903, 4.361, 8.348], [0.319, 5.937, 15.084], [1.005, 6.893, 8.385], [4.42, 4.039, 6.833], [9.868, 6.897, 6.383], [5.886, 7.584, 11.922], [6.816, 1.244, 11.84], [9.535, 0.22, 5.704], [8.294, 2.97, 8.333], [9.733, 8.975, 16.608], [4.345, 9.321, 10.736], [8.001, 0.454, 6.237], [0.483, 0.132, 6.439], [3.167, 1.306, 6.26], [6.786, 10.088, 5.499], [8.024, 4.979, 6.65], [3.057, 5.039, 11.949], [10.297, 5.671, 10.797], [8.99, 4.972, 11.553], [7.524, 7.674, 7.514], [7.779, 2.079, 6.058], [0.487, 0.898, 7.885], [6.892, 8.83, 9.835], [9.69, 4.96, 13.032], [7.997, 10.326, 7.766], [5.934, 3.531, 7.04], [3.774, 6.914, 6.47], [8.372, 2.39, 9.823], [1.964, 2.124, 11.504], [1.956, 8.797, 11.847], [7.532, 3.424, 6.982], [4.646, 5.29, 12.317], [3.947, 5.738, 9.221], [5.308, 9.598, 6.109], [4.627, 8.132, 5.758], [0.841, 7.464, 6.861], [4.285, 0.281, 5.692], [6.924, 1.809, 10.311], [6.521, 10.166, 11.955], [10.084, 9.989, 12.162], [9.721, 1.02, 11.802], [4.343, 5.45, 6.006], [10.356, 6.72, 9.556], [5.886, 6.021, 11.488], [8.819, 3.576, 10.817], [1.925, 5.665, 12.947], [2.762, 3.44, 11.973], [2.864, 5.674, 10.439], [8.306, 1.432, 12.518], [1.712, 0.873, 5.627], [0.398, 5.998, 13.423], [7.451, 5.551, 11.673], [3.754, 3.092, 23.495], [8.666, 6.564, 21.372], [2.743, 4.904, 21.926], [8.954, 8.339, 25.449], [6.554, 9.808, 21.211], [10.251, 3.088, 25.077], [2.34, 8.34, 23.976], [5.003, 3.088, 25.079], [6.475, 10.088, 23.687], [4.817, 1.828, 18.883], [5.012, 0.405, 20.282], [9.003, 6.587, 23.491], [8.162, 2.052, 17.178], [8.954, 1.341, 25.449], [10.251, 6.587, 25.077], [10.252, 10.087, 25.078], [7.588, 1.338, 23.974], [3.98, 3.4, 21.437], [5.293, 5.559, 15.209], [7.77, 5.289, 18.172], [3.698, 9.112, 19.079], [9.003, 10.087, 23.492], [3.705, 8.341, 25.452], [2.463, 1.919, 16.408], [2.594, 6.529, 19.693], [3.705, 4.845, 25.453], [2.339, 4.841, 23.978], [3.692, 6.79, 21.402], [3.462, 3.247, 19.477], [0.895, 4.838, 25.499], [3.705, 1.341, 25.452], [8.954, 4.84, 25.45], [1.226, 6.59, 23.688], [3.912, 3.641, 16.979], [9.005, 3.088, 23.491], [6.148, 8.337, 25.497], [7.473, 1.121, 21.75], [6.476, 3.088, 23.688], [2.373, 8.371, 21.819], [5.002, 10.087, 25.078], [3.769, 5.154, 18.618], [2.531, 9.132, 15.922], [6.147, 1.338, 25.5], [10.444, 6.258, 20.677], [1.225, 3.088, 23.69], [1.226, 10.09, 23.689], [7.589, 4.838, 23.974], [3.633, 0.867, 17.588], [2.338, 1.34, 23.978], [0.718, 6.786, 18.967], [9.667, 8.281, 19.157], [7.588, 8.339, 23.974], [3.273, 10.059, 21.134], [8.164, 3.43, 18.985], [4.728, 5.364, 20.42], [3.754, 10.09, 23.494], [5.002, 6.588, 25.077], [6.475, 6.588, 23.687], [3.754, 6.591, 23.493], [5.448, 2.835, 14.934], [7.601, 7.395, 17.371], [0.896, 8.339, 25.501], [7.58, 6.29, 19.777], [1.233, 2.537, 18.357], [7.836, 2.965, 20.975], [5.72, 5.084, 17.92], [5.831, 2.911, 20.61], [0.896, 1.338, 25.501], [1.422, 0.194, 20.035], [6.147, 4.837, 25.499], [4.91, 8.576, 21.42], [7.748, 8.313, 21.871], [1.677, 5.267, 17.741], [1.646, 3.706, 15.662], [7.303, 9.356, 19.423], [8.381, 8.789, 18.044], [5.296, 9.244, 16.657], [3.059, 1.677, 14.515], [9.78, 5.759, 17.746], [6.266, 2.083, 17.644], [3.712, 8.714, 17.373], [1.508, 8.459, 18.027], [5.274, 0.052, 14.394], [3.874, 6.972, 17.374], [10.018, 2.39, 20.749], [5.531, 2.026, 12.457], [7.426, 4.058, 16.381], [7.631, 10.372, 17.201], [0.352, 1.505, 19.468], [2.994, 1.499, 21.761], [7.551, 8.99, 14.677], [0.508, 1.94, 12.218], [0.437, 4.705, 16.455], [6.726, 10.189, 15.488], [5.571, 4.19, 16.13], [0.908, 9.45, 16.688], [7.847, 4.755, 21.871], [0.912, 0.671, 16.467], [9.776, 3.368, 16.581], [4.665, 1.631, 13.923], [9.439, 0.943, 18.49], [7.634, 1.25, 15.275]]}, "structure_after_r2SCAN": {"cell_angstrom": [10.5, 10.5, 31.0], "elements": "O Si O Si O O O O O O Si O Si O O O O Si O Si O O O Si O O Si O O O O Si Si Si O O Si O Si O O O O O O O Si Si Si O Si O Si Si O Si O O O O Si O Si Si O O O O O O Si O O Hf O O Hf Hf Hf Hf O Hf O O Hf O Hf Hf Hf Hf O Hf O O O Hf O O Hf Hf O O O O O O O O O O O Hf Hf O O O O O Hf O Hf Hf O Hf Hf O O O Hf O O O O O O O Hf O O O O O O O O O O Mo O O O O Mo O O O O O O O Mo O O O Mo Mo Mo Ge O O O Ge O O", "tags": "011100111010010010100100011001100000111000110001110100000111101111111011211212222112122221111221122112222122121211212221211211122221121111121211111111111111111111111111111111", "positions_angstrom": [[3.092, 1.121, 7.865], [0.385, 8.589, 11.81], [5.434, 5.877, 9.932], [5.876, 9.013, 11.096], [2.183, 6.984, 6.073], [3.866, 6.94, 8.114], [1.76, 2.202, 9.886], [10.311, 8.113, 10.355], [2.923, 0.784, 11.777], [9.058, 6.115, 8.783], [2.874, 9.85, 10.993], [5.565, 9.463, 7.706], [1.804, 0.98, 8.83], [0.07, 7.518, 12.978], [3.583, 2.873, 6.051], [0.832, 9.074, 6.712], [9.503, 1.263, 10.192], [8.568, 6.41, 7.272], [2.018, 10.097, 9.638], [7.041, 9.083, 8.268], [3.903, 4.361, 8.348], [0.654, 6.071, 15.121], [1.005, 6.893, 8.385], [4.42, 4.039, 6.833], [9.868, 6.897, 6.383], [5.912, 7.621, 11.899], [6.874, 1.272, 11.876], [9.535, 0.22, 5.704], [8.294, 2.97, 8.333], [10.842, 9.337, 16.883], [4.345, 9.302, 10.655], [8.001, 0.454, 6.237], [0.483, 0.132, 6.439], [3.167, 1.306, 6.26], [6.786, 10.088, 5.499], [8.024, 4.979, 6.65], [3.107, 5.03, 11.944], [10.318, 5.639, 10.788], [9.028, 4.994, 11.613], [7.524, 7.674, 7.514], [7.779, 2.079, 6.058], [0.487, 0.898, 7.885], [6.916, 8.899, 9.847], [9.758, 5.023, 13.089], [7.997, 10.326, 7.766], [5.934, 3.531, 7.04], [3.774, 6.914, 6.47], [8.398, 2.419, 9.843], [2.021, 2.121, 11.497], [2.008, 8.752, 11.806], [7.532, 3.424, 6.982], [4.684, 5.32, 12.33], [3.947, 5.738, 9.221], [5.308, 9.598, 6.109], [4.627, 8.132, 5.758], [0.841, 7.464, 6.861], [4.285, 0.281, 5.692], [6.972, 1.788, 10.328], [6.383, 10.242, 11.99], [10.179, 9.998, 12.114], [9.795, 1.025, 11.793], [4.343, 5.45, 6.006], [10.362, 6.699, 9.561], [5.919, 6.051, 11.488], [8.803, 3.595, 10.876], [1.986, 5.668, 12.925], [2.826, 3.433, 11.957], [2.879, 5.664, 10.438], [8.377, 1.355, 12.534], [1.712, 0.873, 5.627], [0.497, 6.037, 13.472], [7.488, 5.596, 11.697], [4.888, 3.685, 23.769], [9.76, 7.135, 21.63], [3.866, 5.502, 22.196], [10.088, 8.932, 25.724], [7.656, 10.376, 21.472], [11.385, 3.68, 25.352], [3.474, 8.933, 24.251], [6.137, 3.681, 25.354], [7.608, 10.681, 23.962], [5.823, 2.4, 19.164], [6.095, 0.997, 20.553], [10.137, 7.18, 23.766], [9.168, 2.546, 17.498], [10.088, 1.934, 25.724], [11.385, 7.18, 25.352], [11.386, 10.68, 25.353], [8.722, 1.931, 24.248], [5.044, 3.966, 21.713], [6.283, 6.108, 15.462], [8.707, 5.843, 18.445], [4.756, 9.685, 19.447], [10.137, 10.68, 23.766], [4.839, 8.934, 25.727], [3.343, 2.534, 16.837], [3.603, 7.069, 19.952], [4.838, 5.437, 25.728], [3.472, 5.434, 24.252], [4.764, 7.367, 21.651], [4.494, 3.849, 19.753], [2.029, 5.431, 25.774], [4.838, 1.934, 25.726], [10.088, 5.432, 25.725], [2.36, 7.183, 23.963], [4.946, 4.13, 17.229], [10.138, 3.681, 23.766], [7.282, 8.93, 25.772], [8.562, 1.71, 21.996], [7.61, 3.68, 23.963], [3.472, 8.952, 22.085], [6.136, 10.68, 25.353], [4.762, 5.734, 18.85], [3.576, 9.721, 16.25], [7.281, 1.93, 25.775], [11.499, 6.736, 20.892], [2.359, 3.681, 23.965], [2.36, 10.683, 23.964], [8.723, 5.431, 24.248], [4.55, 1.436, 17.95], [3.472, 1.932, 24.252], [1.752, 7.326, 19.191], [10.678, 8.774, 19.443], [8.722, 8.931, 24.249], [4.382, 10.639, 21.452], [9.131, 3.963, 19.228], [5.786, 6.006, 20.595], [4.888, 10.682, 23.768], [6.136, 7.18, 25.352], [7.608, 7.18, 23.961], [4.888, 7.184, 23.768], [6.334, 3.444, 14.994], [8.599, 7.921, 17.617], [2.03, 8.931, 25.776], [8.63, 6.815, 20.054], [2.234, 3.174, 18.664], [8.878, 3.557, 21.249], [6.697, 5.63, 18.114], [6.875, 3.512, 20.869], [2.03, 1.93, 25.776], [2.459, 0.846, 20.38], [7.281, 5.43, 25.774], [6.019, 9.171, 21.719], [8.869, 8.907, 22.118], [2.643, 5.952, 17.849], [2.611, 4.326, 15.942], [8.334, 9.897, 19.646], [9.415, 9.298, 18.295], [6.355, 9.948, 17.041], [3.852, 2.159, 14.935], [10.746, 6.24, 17.979], [7.249, 2.525, 17.879], [4.745, 9.354, 17.725], [2.596, 9.068, 18.379], [6.216, 0.661, 14.704], [4.961, 7.629, 17.684], [11.068, 3.063, 21.058], [5.787, 2.256, 12.571], [8.39, 4.557, 16.612], [8.828, 10.9, 17.404], [1.375, 2.127, 19.806], [4.092, 2.098, 22.039], [8.456, 9.595, 14.934], [0.565, 1.96, 12.222], [1.276, 5.224, 16.647], [7.678, 10.805, 15.778], [6.565, 4.7, 16.318], [1.948, 9.992, 17.009], [8.938, 5.34, 22.146], [1.843, 1.213, 16.86], [10.773, 3.795, 16.89], [5.408, 2.152, 14.263], [10.454, 1.512, 18.89], [8.587, 1.856, 15.556]]}, "run_times": ["melt and quench of 2 cells with the learned potential PET-MAD, 64 runs (174 atoms): 3,781 to 7,024 s each on 4 vCPUs (AMD EPYC, Intel Xeon).", "r²SCAN relaxation, 128 runs (174 atoms): 132 to 1,080 s each on 16 vCPUs (AMD EPYC, Intel Xeon).", "HSE06 single point, 3 runs (174 atoms): 662 to 1,084 s each on 16 vCPUs (AMD EPYC, Intel Xeon)."]}